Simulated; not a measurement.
{"formula": "Sc6SiAs2Te3", "space_group": "C2/m", "property": "plasma frequency and Fermi velocity", "method": {"name": "r²SCAN", "program": "The DFT code and BoltzTraP2 26.3.1", "known_error": "In our tests on 28 metals, its plasma frequencies missed the measured ones by 13% in the median and were mostly too high, most of all in the magnets Fe and FeSn, at 1.7 and 2.6 times the measured."}, "notes": ["BoltzTraP2 interpolated the bands from 614 irreducible k-points. The sums over the Fermi surface are at 300 K, without spin–orbit coupling. The plasma frequency is Drude's, unscreened. All electrons are taken to have one mean free path λ, which isn't calculated. Correlations that make electrons heavier are left out."], "values": {"plasma_frequency_eV": 3.44, "rms_fermi_velocity_1e5_m_per_s": 5.2, "resistivity_times_mean_free_path_1e-16_ohm_m2": 22.6, "lowest_plasma_frequency_eV": 2.56, "highest_plasma_frequency_eV": 3.9, "resistivity_times_mean_free_path_along_best_axis_1e-16_ohm_m2": 17.8, "resistivity_times_mean_free_path_along_worst_axis_1e-16_ohm_m2": 38.1}, "structure": {"cell": {"a": 17.632, "b": 3.983, "c": 8.116, "beta": 104.64}, "sites": [["Sc", "4i", 0.1563, 0, 0.099], ["Sc", "4i", 0.174, 0, 0.5643], ["Sc", "4i", 0.4939, 0, 0.7728], ["Si", "2a", 0, 0, 0], ["As", "4i", 0.3332, 0, 0.6662], ["Te", "2c", 0, 0, 0.5], ["Te", "4i", 0.3319, 0, 0.1673]], "relaxed_in": "r²SCAN", "starting_structure": "a calculated one from the Alexandria database"}, "ground_state": {"method": "r²SCAN", "program": "dft", "energy_above_hull_meV_per_atom": 25, "magnetic_order": "none"}, "notes_on_the_results": {"notes": ["The plasma frequency is 3.90 eV along b, 3.69 at 21° from [101] and 2.56 at 21° from [10−1], with a root mean square of 3.44. On their own k-mesh, these sums have 0.38 states per eV and atom at the Fermi level.", "The resistivity times λ is 17.8 × 10⁻¹⁶ Ω m² along b, 19.8 at 23° from [101] and 38.1 at 18° from [10−1], with a harmonic mean of 22.6."]}, "run_times": {"this_property": ["r²SCAN single point with band energies, 5 runs (12 atoms, 160 k-points): from 16 s (bands at 239 k-points) to 36 s (bands at 614 k-points) on 16 vCPUs (AMD EPYC), summing to 2.0 min.", "BoltzTraP2, band interpolation and Boltzmann transport, 3 runs (12 atoms, 5 bands): from 4 s (86 irreducible k-points) to 5 s (239 irreducible k-points) on 4 vCPUs (AMD EPYC), summing to 13 s.", "Together these used 33 vCPU-minutes."]}}